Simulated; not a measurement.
{"formula": "Au(AsF6)F", "space_group": "Imma", "property": "band gap and magnetic moments under pressure", "method": {"name": "r²SCAN, from cells of slightly less and more volume with the shape and atoms relaxed, at 0 K", "program": "dft", "known_error": "In our tests of r²SCAN on nine mostly stiff crystals without moments, the gap's dE/d ln V was on average 1.0 eV from the measured one and its dE/dP 7 meV per GPa, though a soft crystal's error per GPa can be many times that, and those tests say nothing of a magnet's slopes."}, "notes": ["The slopes leave out spin–orbit coupling, which can change them.", "The remaining notes are on the crystal's structure and ground state.", "With spin–orbit coupling a gap in r²SCAN is usually too narrow, so it needn't be nearer the real one than the gap without.", "r²SCAN can choose the wrong magnetic order, or give one to a crystal that really has none."], "caution": "Some of these results are doubtful; see the notes after them.", "structure": {"cell": {"a": 7.406, "b": 11.094, "c": 6.972}, "sites": [["Au", "4c", 0.25, 0.25, 0.25], ["As", "4a", 0, 0, 0], ["F", "4e", 0, 0.25, 0.3691], ["F", "8h", 0, 0.0105, 0.2457], ["F", "16j", 0.1672, 0.1121, 0.9884]], "relaxed_in": "r²SCAN", "starting_structure": "a guess, made by putting other elements into another crystal's structure, and relaxing or resizing it with learned potentials"}, "values": {"gap_slope_with_pressure_meV_per_GPa": -29.8, "gap_slope_with_log_volume_eV": 0.15, "least_direct_gap_slope_with_log_volume_eV": -0.06, "log_moment_slope_with_log_volume": -0.16, "hydrostatic_bulk_modulus_GPa": 5.0}, "ground_state": {"method": "r²SCAN", "program": "dft", "energy_above_hull_meV_per_atom": 16, "band_gap_eV": 1.02, "band_gap_with_spin_orbit_eV": 0.76, "magnetic_order": "antiferromagnetic"}, "notes_on_the_results": {"notes": ["With 2% less and more volume (steps of 0.02 in ln V), and the shape and atoms relaxed, in the same magnetic order, the pressure changes by +0.11 and −0.09 GPa, which is a bulk modulus of 5.0 GPa. Each 1% of volume changes a by 0.13%, b by −0.39% and c by 1.26%.", "The r²SCAN gap changes by −2 meV when squeezed and by +4 meV when stretched, so dE/d ln V is 0.15 eV and dE/dP is −29.8 meV per GPa.", "The least direct gap changes by +1 meV when squeezed and by −1 meV when stretched, so its dE/d ln V is −0.06 eV and its dE/dP is 11.2 meV per GPa.", "The integral of the spin density's size, which is 0.10 μB per atom, changes by +0.31% when squeezed and by −0.33% when stretched, so d ln m/d ln V is −0.16.", "A small strain leads to a lower energy, so the structure may be unstable, and these results are for it with its symmetry kept.", "A slope of under 1 eV in the volume is within the method's error, so even its sign is unsure.", "The remaining notes are on the crystal's structure and ground state.", "Another structure of this formula, one built by analogy with a form of HgAsF₇, in space group P2_1/c, lies 13 meV per atom below the crystal.", "Without a U, the gap in r²SCAN of a compound with moments on an open d shell can be several times too narrow."]}, "run_times": {"this_property": ["r²SCAN relaxation in a fixed cell, 6 runs (18 atoms, 144 k-points, spin-polarised): from 18 s (1 step) to 47 s (4 steps) on 16 vCPUs (AMD EPYC), summing to 3.4 min.", "r²SCAN single point with band energies, 3 runs (18 atoms, 144 k-points, bands at 52 k-points, spin-polarised): 23 to 26 s each on 16 vCPUs (AMD EPYC), summing to 73 s.", "Together these used 74 vCPU-minutes."]}}